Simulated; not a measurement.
{"formula": "TiNbPdAl", "space_group": "P4mm", "property": "optical response and colour of a metal", "method": {"name": "r²SCAN", "program": "dft", "known_error": "In our tests on 21 metals, its reflectance near 633 nm missed the measured one by 4 percentage points in the median, but by 19 to 28 in copper, TiN and AuAl₂, and in an earlier test by 38 in VN."}, "notes": ["The spectrum is that of independent particles, without local fields or spin–orbit coupling. The free electrons' damping isn't calculated, but taken as 0.1 eV. The transitions between bands are smeared by 0.1 eV, and their lifetimes, which would smooth peaks and dips, are left out.", "A reflectance is a flat surface's at normal incidence, and the colour is that of its mirror reflection in daylight. They and ε are means over polarisations. The film is free-standing and has that mean ε, and the sunlight is AM1.5G. The sphere is far smaller than the wavelength, and a value for a range is a mean over photon energy.", "These are the figures of the magnetic order that is given, and can change much with that order. The plasma energy and colour can be far off if the moments are false. Its magnetic order, with its orbitals, has less symmetry than the structure, and so adds to any difference between polarisations. Domains, or warmth, would average that part out.", "The lowest plasmon is taken as the first energy at which ε₁ rises through zero with an ε₂ under 2, or under 5 if that zero is sharp. The strongest peak of energy loss can lie far higher. Over 8 eV ε₁ often grazes zero, so the plasmon can be many eV wide, and another zero could have counted. Its energy hasn't been tested against measurement."], "caution": "The crystal's structure or ground state is in some doubt; see the notes after the results.", "values": {"unscreened_plasma_energy_of_free_electrons_eV": 3.3, "polarisation_of_plasmon_and_onset": "along c", "lowest_plasmon_eV": 12.71, "interband_onset_eV": null, "reflectance_percent": {"450 nm": 51, "550 nm": 57, "633 nm": 59, "650 nm": 59}, "permittivity_at_633_nm": {"ε1": -2.6, "ε2": 24}, "interband_ε2": {"0.5 eV": 76, "0.75 eV": 57, "1 eV": 43, "1.25 eV": 38, "1.5 eV": 35, "2 eV": 23, "3 eV": 15, "5 eV": 8.8}, "plasmonic_quality_−ε1/ε2_at_633_nm": 0.11, "colour_CIELAB": {"L*": 80, "a*": 1, "b*": 5, "C*": 5}, "sunlight_absorbed_by_an_opaque_piece_percent": 40, "daylight_through_a_10_nm_film_percent": 22, "width_of_hyperbolic_range_eV": null, "absorption_of_a_small_sphere_in_water_um2_per_um3": {"400 to 700 nm": 14, "700 to 1350 nm": 4.0}, "mean_interband_ε2_from_800_to_2500_nm": 48}, "structure": {"cell": {"a": 2.865, "c": 7.817}, "sites": [["Ti", "1a", 0, 0, 0], ["Nb", "1b", 0.5, 0.5, 0.2849], ["Pd", "1b", 0.5, 0.5, 0.7503], ["Al", "1a", 0, 0, 0.5417]], "relaxed_in": "r²SCAN", "starting_structure": "a calculated one from the Alexandria database"}, "ground_state": {"method": "r²SCAN", "program": "dft", "energy_above_hull_meV_per_atom": 60, "magnetic_order": "antiferromagnetic", "kind_of_order_is_decided_in_this_method": false}, "notes_on_the_results": {"notes": ["The free electrons' plasma energy is 3.30 eV (3.0 across c and 3.8 along c). The plasmon is given for light polarised along c, where the crystal conducts best. That polarisation's ε₁ first rises through zero at 0.77 eV, but with an ε₂ of 57 that is too damped to count as a plasmon. The lowest zero that is sharp, or has little loss, is the plasmon at 12.71 eV.", "Up to 8 eV, the mean ε₂ of the transitions between bands has a local peak of 19 at 3.8 eV. For light polarised along c, the ε₂ of the transitions between bands is already over 1 at 0.3 eV, the lowest energy that is looked at, so no onset is given. A clear window, in which it stays under 1 just above the plasmon, is looked for only where the plasmon lies under 5 eV.", "At 633 nm, by axis, ε is 2.1 + 23i across c and −12 + 24i along c. Depending on the polarisation, it reflects 55% across c and 67% along c, a contrast of 13 points by the unrounded values.", "The absorption of a small sphere of it in water has no strong, clear peak between 0.5 and 5 eV, but rises to 59 μm² per μm³ by 5 eV. The sphere's plasmon needs ε₁ near −3.5 and a small ε₂.", "From 1.63 eV to 3.16 eV, ε₁ is negative for one polarisation and positive for another, and that is the widest of several such stretches. But to count as hyperbolic it has to be larger in size than ε₂ in both, and no such range is 0.05 eV wide. Within that stretch it comes nearest at 2.52 eV, where ε is 1.7 + 19i across c and −4.0 + 13i along c.", "The order of its spins splits polarisations that the structure makes alike, so its contrast between polarisations and any hyperbolic range may owe something to that order, and aren't given as values.", "The remaining notes are on the crystal's structure and ground state.", "The magnetic order is undecided, since the lowest states are too close to rank with confidence. DFT often gives a metal weak moments that the real one lacks, so this one's may not be real.", "In its magnetic order, a distortion strains the crystal by up to 0.6%, which is averaged out in the structure that is given."]}, "run_times": {"this_property": ["r²SCAN single point with independent-particle optics (8 atoms, 700 k-points, 350-point k-mesh for the optics, 117 bands, k·p interpolation between the k-points, spin-polarised): 61 s on 16 vCPUs (AMD EPYC)."]}}